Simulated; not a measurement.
{"formula": "CaSc4Rh5", "space_group": "P4/mmm", "property": "surface energy and work function", "of": {"face": "(1 0 1)", "termination": "ScRh, with ScRh at 0.61 Å and CaRh at 1.24 Å beneath it as cut"}, "method": {"name": "r²SCAN on a slab", "program": "dft", "known_error": "In our r²SCAN tests, work functions were 0.2 eV too low on average and up to 0.7 (37 faces of 16 crystals), and five elements' mean surface energies within 21% of measurement; compounds' are untested."}, "notes": ["The surface stress is rough: in our test on one face of a metal, it went from 0.8 to 1.9 N/m with the mesh and the thickness.", "The cut breaks 29.6 Sc–Rh (2.69 to 2.83 Å), 9.2 Rh–Rh (3.23 Å), 9.2 Sc–Sc (3.22 to 3.23 Å), 7.4 Ca–Rh (3.01 Å) and 1.8 Ca–Ca (3.23 Å) bonds per nm², for the two new faces together.", "The slab is bare and stoichiometric. A learned potential (PET-OMat) chose its cut and starting positions, from which r²SCAN relaxed it. A reconstruction may have been missed, and no other thickness was tried."], "values": {"surface_energy_J_per_m2": 2.0, "work_function_eV": 3.26, "tensile_surface_stress_averaged_over_directions_N_per_m": 0.6, "outer_atoms_move_out_from_slab_middle_A": {"Rh": -0.17, "Sc": -0.19}}, "structure": {"cell": {"a": 3.229, "c": 16.44}, "sites": [["Ca", "1a", 0, 0, 0], ["Sc", "2g", 0, 0, 0.2059], ["Sc", "2g", 0, 0, 0.4021], ["Rh", "1d", 0.5, 0.5, 0.5], ["Rh", "2h", 0.5, 0.5, 0.1189], ["Rh", "2h", 0.5, 0.5, 0.3074]], "relaxed_in": "r²SCAN", "starting_structure": "a calculated one from the Open Quantum Materials Database", "slab": {"atoms": 40, "thickness_A": 12.7, "surface_cell": {"a": 3.23, "b": 16.75, "gamma": 90.0}}}, "ground_state": {"method": "r²SCAN", "program": "dft", "energy_above_hull_meV_per_atom": 0, "magnetic_order": "none"}, "notes_on_the_results": {"notes": ["Another cut of this face gives 1.99 J/m²."]}, "run_times": {"this_property": ["The learned potential PET-OMat, first guess at the structure, which DFT may not use (10 atoms): 8 s on 4 vCPUs (Intel Xeon).", "The learned potential PET-OMat, screening and relaxations of candidate slabs, 3 runs (at most 112 atoms): from 21 s (1 face) to 2.5 min (15 faces) on 16 vCPUs (AMD EPYC), summing to 3.5 min.", "r²SCAN relaxation in a fixed cell, 4 runs (cell with vacuum): from 15 s (20 atoms, 64 k-points, 4 steps) to 6.5 min (80 atoms, 18 k-points, 4 steps) on 16 vCPUs (Intel Xeon), summing to 9.8 min.", "r²SCAN single point, 8 runs: from 11 s (20 atoms, 576 k-points) to 7.4 min (80 atoms, 36 k-points, cell with vacuum) on 16 vCPUs, summing to 14 min.", "Together these used 7.3 vCPU-hours.", "These runs were for 4 cuts of its faces together."]}}